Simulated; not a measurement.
{"formula": "C6H6CdN10O2S", "space_group": "P-1", "property": "surface energy and band edges", "of": {"face": "(1 0 1)", "termination": "NS, with N at 0.18 Å beneath it as cut"}, "method": {"name": "r²SCAN+rVV10 on a slab, with HSE06 for the band edges that are marked so", "program": "dft", "known_error": "In our tests on ten faces, ionisation energies were on average 0.4 eV off in HSE06 and 0.8 in r²SCAN, and up to 1.1 and 1.7 too low (MgO), and seven faces' affinities 0.3 and 0.4 eV off on average, and up to 0.9 and 1.2; the surface energy is untested."}, "notes": ["The band edges are the crystal's own, and leave out the face's states in the gap.", "Layers, chains or molecules can stay where the learned potential left them, with forces under the limit, so the outer atoms' moves are unsure.", "The cut breaks 3.7 N–S (1.67 Å) and 1.9 Cd–N (2.31 Å) bonds per nm², for the two new faces together.", "The slab is bare and stoichiometric. A learned potential (PET-OMat) chose its cut and starting positions, from which r²SCAN+rVV10 relaxed it, with its middle held. A reconstruction may have been missed.", "The remaining notes are on the crystal's structure and ground state.", "r²SCAN makes azides too stable beside N₂. So an azide can seem stable though the real one would release energy by giving off N₂.", "The gap in r²SCAN+rVV10 is typically 20 to 30% too narrow, by our tests."], "caution": "Some of these results are doubtful; see the notes after them.", "structure": {"cell": {"a": 6.535, "b": 9.841, "c": 10.751, "alpha": 64.88, "beta": 81.98, "gamma": 89.3}, "sites": [["Cd", "2i", 0.2335, 0.0103, 0.072], ["C", "2i", 0.0056, 0.3831, 0.183], ["C", "2i", 0.0976, 0.8569, 0.7485], ["C", "2i", 0.1493, 0.3125, 0.1312], ["C", "2i", 0.2521, 0.6728, 0.3368], ["C", "2i", 0.2792, 0.602, 0.4721], ["C", "2i", 0.3145, 0.8514, 0.3954], ["O", "2i", 0.4197, 0.5442, 0.7347], ["O", "2i", 0.4885, 0.1783, 0.364], ["N", "2i", 0.0834, 0.1642, 0.1745], ["N", "2i", 0.0784, 0.1486, 0.8793], ["N", "2i", 0.1518, 0.7256, 0.7401], ["N", "2i", 0.1659, 0.1895, 0.7628], ["N", "2i", 0.2438, 0.2298, 0.6489], ["N", "2i", 0.2734, 0.8266, 0.2913], ["N", "2i", 0.3192, 0.7174, 0.5091], ["N", "2i", 0.324, 0.6388, 0.0059], ["N", "2i", 0.3795, 0.758, 0.9858], ["N", "2i", 0.4354, 0.8829, 0.9632], ["H", "2i", -0.0053, 0.4979, 0.1684], ["H", "2i", 0.1954, 0.959, 0.6989], ["H", "2i", 0.222, 0.6238, 0.2681], ["H", "2i", 0.2935, 0.3605, 0.0646], ["H", "2i", 0.2774, 0.4849, 0.5439], ["H", "2i", 0.3449, 0.959, 0.3952], ["S", "2i", 0.3772, 0.6971, 0.6623]], "relaxed_in": "r²SCAN+rVV10", "starting_structure": "a measured one from the Crystallography Open Database", "slab": {"atoms": 156, "thickness_A": 17.3, "surface_cell": {"a": 9.84, "b": 11.78, "gamma": 67.6}}}, "values": {"surface_energy_J_per_m2": 0.24, "ionisation_energy_eV": 6.28, "electron_affinity_eV": 2.99, "ionisation_energy_hse06_eV": 6.79, "electron_affinity_hse06_eV": 2.57, "gap_at_face_eV": 2.43, "empty_surface_states_below_conduction_bottom_eV": 0.86, "tensile_surface_stress_averaged_over_directions_N_per_m": 0.2, "outer_atoms_move_out_from_slab_middle_A": {"N": 0.25, "S": -0.72}}, "ground_state": {"method": "r²SCAN+rVV10", "program": "dft", "energy_above_hull_meV_per_atom": 405, "magnetic_order": "none"}, "notes_on_the_results": {"notes": ["Relaxing moves O atoms by up to 2.9 Å, so the values are of a face that has rearranged, and may no longer end as it was cut.", "Another cut of this face gives 0.22 J/m²."]}, "run_times": {"this_property": ["The learned potential PET-OMat, first guess at the structure, which DFT may not use (52 atoms): 32 s on 4 vCPUs (AMD EPYC).", "The learned potential PET-OMat, screening and relaxations of candidate slabs, 5 runs: from 13 s (at most 128 atoms) to 16 min (at most 200 atoms, 1 face) on 16 vCPUs, summing to 47 min.", "r²SCAN+rVV10 relaxation in a fixed cell, 10 runs (cell with vacuum): from 64 s (156 atoms, 4 k-points, 7 steps) to 9.3 min (156 atoms, 16 k-points, 18 steps) on 16 vCPUs, summing to 37 min.", "r²SCAN+rVV10 single point, 17 runs: from 10 s (52 atoms, 30 k-points) to 2.3 min (156 atoms, 30 k-points, cell with vacuum) on 16 vCPUs, summing to 13 min.", "r²SCAN+rVV10 single point with band energies, 6 runs: from 6 s (52 atoms, 12 k-points, bands at 1 k-point) to 3.8 min (260 atoms, 6 k-points, bands at 14 k-points, cell with vacuum) on 16 vCPUs (AMD EPYC), summing to 9.2 min.", "HSE06 single point with band energies (52 atoms, 12 k-points, bands at 2 k-points): 30 s on 32 vCPUs (AMD EPYC).", "HSE06 single point, 4 runs (cell with vacuum): from 64 s (104 atoms, 4 k-points) to 3.5 min (104 atoms, 6 k-points) on 16 vCPUs (AMD EPYC), summing to 8.9 min.", "Together these used 31 vCPU-hours.", "These runs were for 5 cuts of its faces together."]}}